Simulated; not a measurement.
{"formula": "BaAg2SbTe4", "space_group": "I222", "property": "relaxed structure and formation energy", "method": {"name": "r²SCAN+rVV10", "program": "dft"}, "notes": ["A learned potential took the relaxation's first steps, and DFT finished it. No distortion of lower symmetry was looked for, except any that an order of spins or orbitals brings, so the crystal may be unstable against one.", "The values with spin–orbit coupling rest on a further run, with no atom moved. All the others leave it out.", "The hull is built from a list of measured and predicted phases of these elements, in the same method. Most of those were relaxed by a learned potential and then loosely by DFT, which in a few left the potential's cell as it was.", "In our tests the cohesive energies of 22 transition metals missed by 0.4 eV per atom on average, and a compound carries its elements' errors in proportion.", "The states at the Fermi level are averaged over about 0.1 eV.", "Our list of phases has no other structure of this formula, so none was compared."], "structure": {"cell": {"a": 7.587, "b": 8.058, "c": 8.777}, "sites": [["Ag", "4i", 0, 0, 0.3331], ["Ba", "2b", 0.5, 0, 0], ["Sb", "2d", 0, 0.5, 0], ["Te", "8k", 0.217, 0.2927, 0.1883]], "relaxed_in": "r²SCAN+rVV10", "before_relaxation": {"source": "a calculated one from the Alexandria database", "space_group": "I222", "cell": {"a": 7.611, "b": 8.23, "c": 8.999}, "sites": [["Ag", "4i", 0, 0, 0.3312], ["Ba", "2b", 0.5, 0, 0], ["Sb", "2d", 0, 0.5, 0], ["Te", "8k", 0.2166, 0.2963, 0.1883]]}}, "values": {"formation_energy_eV_per_atom": -0.499, "energy_above_hull_meV_per_atom": 119, "cohesive_energy_eV_per_atom": 3.17, "band_gap_eV": 0.0, "states_at_fermi_level_per_eV_per_atom": 0.51, "unenhanced_sommerfeld_coefficient_mJ_per_K2_per_mol_of_atoms": 1.2, "density_g_per_cm3": 6.1, "volume_Å3_per_atom": 33.54, "magnetic_order": "none", "formation_energy_with_spin_orbit_eV_per_atom": -0.494, "band_gap_with_spin_orbit_eV": 0.0, "states_at_fermi_level_with_spin_orbit_per_eV_per_atom": 0.51, "dimensions_of_bonding": 3, "is_polar": false, "nearest_neighbours_Å": {"Ag–Te": 2.73, "Sb–Te": 2.87, "Ba–Te": 3.59}, "neighbours": {"Ag": "4 Te (2 at 2.73 and 2 at 3.14 Å) and 1 Ag at 2.93 Å [AgTe₄, all to one side, with angles of 86, 91, 132 and 172°]", "Ba": "8 Te (4 at 3.59 and 4 at 3.60 Å) [distorted BaTe₈ triangular dodecahedron]", "Sb": "4 Te at 2.87 Å [SbTe₄ tetrahedron]", "Te": "2 Ag at 2.73 and 3.14 Å, 1 Sb at 2.87 Å and 2 Ba at 3.59 and 3.60 Å"}, "lowest_mixture_of_other_formulas": [{"formula": "AgSb6Te10", "space_group": "R-3m", "share_of_atoms": 0.354, "formation_energy_eV_per_atom": -0.124, "structure_is_by_analogy": true}, {"formula": "Ba3Ag2Te6", "space_group": "Imm2", "share_of_atoms": 0.286, "formation_energy_eV_per_atom": -1.217, "structure_is_from": "our own calculations"}, {"formula": "BaAg2Te2", "space_group": "Pnma", "share_of_atoms": 0.234, "formation_energy_eV_per_atom": -0.917, "structure_is_from": "the Materials Project"}, {"formula": "Ag2Te", "space_group": "P2_1/c", "share_of_atoms": 0.125, "formation_energy_eV_per_atom": -0.081, "structure_is_from": "the Materials Project"}], "energy_above_that_mixture_meV_per_atom": 119}, "notes_on_the_results": {"notes": ["Through its 4 Te, Ag shares edges with 4 Ba, and corners with 4 Ag (Ag–Te–Ag 154°) and 4 Sb. Through its 8 Te, Ba shares edges with 8 Ag and 2 Sb, and corners with 8 Ba and 4 Sb. Through its 4 Te, Sb shares edges with 2 Ba, and corners with 8 Ag and 4 Ba.", "The formation energy is relative to fcc Ag, bcc Ba, rhombohedral Sb and trigonal Te.", "No lower state came from starting with parallel spins. The first, coarse run had moments, which died in the relaxation."], "on_the_method": {"known_error": "On compounds with a large volume per atom in our tests, it missed measured formation enthalpies by 0.06 eV per atom and volumes by 1.7% on average. Its competing phases and elements may have used any of our builds. Put on one zero, their energies agreed within 0.13 meV per atom in nine of ten, but about one magnetic run in fifty ended in another state."}}, "run_times": {"relaxation_and_ground_state": ["The learned potential PET-MAD, first guess at the structure, which DFT may not use (8 atoms): 13 s on 4 vCPUs (Intel Xeon).", "r²SCAN+rVV10 single point, 4 runs (8 atoms): from 16 s (5×5×5 k-mesh, light settings) to 33 s (5×5×5 k-mesh, spin-polarised, light settings) on 4 vCPUs (Intel Xeon), summing to 1.7 min.", "r²SCAN+rVV10 single point (8 atoms, 7×7×7 k-mesh): 12 s on 16 vCPUs (Intel Xeon).", "r²SCAN+rVV10 relaxation, 2 runs (8 atoms, 144 k-points, spin-polarised, 8 steps): 34 to 37 s each on 16 vCPUs.", "r²SCAN+rVV10 single point with band energies (8 atoms, 192 k-points, bands at 136 k-points): 23 s on 16 vCPUs (Intel Xeon).", "r²SCAN+rVV10 single point with density of states (8 atoms, 4×4×4 k-mesh, 8×8×8 k-mesh for the density of states): 20 s on 16 vCPUs (Intel Xeon).", "r²SCAN+rVV10+SOC single point with density of states (8 atoms, 4×4×4 k-mesh, 8×8×8 k-mesh for the density of states): 43 s on 16 vCPUs (Intel Xeon).", "Together these used 53 vCPU-minutes."]}}